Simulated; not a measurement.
{"material": "amorphous SiO₂/largely crystalline HfO₂ with an oxide layer of 75% Mg and 25% Ge", "family": "dipole layers between amorphous silica and largely crystalline hafnia", "design": {"dopant": "Ge", "codopant": "Mg", "share": 75}, "added_cations_1e14_per_cm2": {"Ge": 1.81, "Mg": 5.44}, "method": "Learned potentials made this structure. NEP89 quenched the two films, and PET-MAD relaxed them, and then, with every mass set to 25 u, melted the middle of the stack at 5000 K, held it at 3200 K for 4.5 ps, cooled it to 1400 K in 9 ps and then to 100 K, and relaxed it. r²SCAN at 500 eV (PAW, Γ point, dipole correction) then relaxed it for up to 12 steps, towards 0.12 eV/Å. Atoms tagged 0 stayed where the potentials put them, and those tagged 2 moved as one body. The undoped stacks' and crystalline oxides' values were calculated beforehand in the DFT code, with the same PAW files. A threshold shift is the vacuum step of a blank, which is the same stack with a layer of HfO₂, less this stack's.", "check_against_measurements": "This method missed its check: for six elements, differences between mean shifts were 0.32 V off, where 0.25 was allowed and predicting no change gives 0.44. That supports a large change's direction, and not its size. The other quantities are unchecked. No measured shift was compared for Ge.", "limits": "There is no silicon channel, gate metal or fixed charge, and the layer was put at the interface by hand. The potentials have no explicit long-range electrostatics. PET-MAD's energies favour large dipoles more than r²SCAN's do, so it probably exaggerates differences between layers. The slab's free faces can set its gap. The melt's height is fixed by an assumed volume for each oxide, which the added thickness mostly repeats.", "note": "This is one small glass. Its step scatters from glass to glass by 0.6 to 1.2 V, depending on the layer, so only the mean of many is a prediction. A state's shares are as the DFT code divides it among the atoms, and another division would give other shares.", "zero_of_the_shifts": "The blank only adds HfO₂ to HfO₂, which should shift nothing, yet its vacuum step lies 0.26 ± 0.05 V from that of the stack with no layer, for an unknown cause. So the zero of these shifts is unsure by about that much, and those from the blank were mostly more negative than the measured ones.", "threshold_shift_of_all_cells_V": {"mean": -0.305, "standard_error": 0.086, "cells": 127, "mean_from_the_stack_with_no_layer": -0.042}, "r2SCAN": {"vacuum_step_hafnia_less_silica_eV": -1.907, "slab_gap_eV": 3.664, "highest_filled_state_shares": {"O": 0.94, "Si": 0.04, "Hf": 0.0, "Ge": 0.0, "Mg": 0.02}, "lowest_empty_state_shares": {"O": 0.42, "Si": 0.0, "Hf": 0.58, "Ge": 0.0, "Mg": 0.0}, "threshold_shift_V": 0.078, "largest_force_left_eV_per_angstrom": 0.068, "dopants": {"Ge": {"effective_coordination_number": 4.26, "oxygen_bond_angstrom": 1.791, "share_of_its_oxygens_on_Si": 0.22, "share_of_its_oxygens_on_Hf": 0.78}, "Mg": {"effective_coordination_number": 4.13, "oxygen_bond_angstrom": 2.003, "share_of_its_oxygens_on_Si": 0.29, "share_of_its_oxygens_on_Hf": 0.71}}, "Si_O_Si_bridges": 44, "oxygens_on_one_Si": 8, "O_O_bonds": 0}, "structure_from_the_learned_potentials": {"cell_angstrom": [10.5, 10.5, 28.0], "elements": "O O Si O O Si O O O O Si Si O Si O O Si Si Si O Si O O O Si Si O O O O Si Si O O O O Si O O O O O Si O Si Si O Si O O O O Si O O O O O O O O Si O Si Si Si O O Si O O O O O Hf O O O O O O Hf Hf Hf Hf O Hf Hf O O O O O O O Hf O Hf O O O O O O Hf O Hf Hf O O Hf O Hf O O O O O Hf Hf Hf O O Hf O O O Hf O O O Hf Hf O O Hf O O O O Hf Hf O O O O O Ge O Ge O O O O Mg Mg O Mg Mg O Mg Mg", "tags": "100111001101111001110010100101000110100000010100001100010110011111110101211221212111122111112222212112211222112221221111111122221112212212112222111111111111111111", "positions_angstrom": [[0.592, 3.105, 11.444], [4.109, 6.675, 7.242], [1.584, 4.051, 7.766], [8.994, 9.305, 12.198], [6.5, 5.632, 11.556], [1.767, 4.047, 10.928], [2.352, 7.379, 5.489], [8.678, 5.124, 7.383], [3.46, 1.962, 9.821], [8.718, 3.539, 9.425], [1.629, 8.667, 6.21], [9.306, 5.554, 13.246], [8.285, 1.19, 11.614], [1.559, 8.772, 9.403], [6.365, 9.811, 11.95], [1.655, 8.47, 7.836], [7.398, 9.168, 8.299], [2.625, 8.778, 13.13], [7.829, 10.203, 11.303], [0.083, 5.171, 14.209], [3.836, 0.393, 6.067], [2.869, 3.189, 7.298], [1.026, 8.862, 12.769], [0.127, 3.354, 7.601], [2.914, 6.617, 11.128], [7.943, 5.652, 6.019], [7.91, 9.407, 5.199], [0.18, 8.523, 10.277], [6.96, 10.434, 7.378], [2.62, 7.784, 10.075], [5.672, 6.67, 7.662], [6.789, 10.482, 5.758], [5.194, 10.15, 5.517], [2.063, 10.311, 9.491], [3.049, 8.625, 14.733], [5.534, 3.272, 6.424], [10.271, 8.29, 11.844], [0.074, 8.82, 5.722], [6.182, 8.06, 8.358], [6.534, 6.389, 6.331], [7.602, 4.289, 5.146], [2.514, 9.981, 5.816], [3.943, 3.288, 6.068], [3.603, 9.907, 12.513], [9.007, 8.393, 5.924], [4.896, 10.435, 11.668], [3.984, 0.674, 7.673], [2.973, 6.073, 6.236], [8.116, 2.613, 7.049], [3.692, 1.853, 5.314], [4.62, 10.179, 10.08], [1.84, 4.222, 9.345], [9.042, 3.619, 7.897], [3.614, 4.779, 5.414], [7.008, 1.477, 5.113], [4.192, 5.876, 10.536], [8.846, 6.849, 5.372], [1.681, 5.613, 11.415], [8.933, 4.045, 12.67], [8.65, 8.45, 7.523], [5.913, 5.393, 8.63], [3.514, 0.494, 9.196], [5.686, 4.28, 13.849], [6.32, 5.657, 13.205], [4.28, 2.665, 11.017], [5.606, 5.152, 10.244], [9.783, 6.802, 12.262], [5.477, 3.554, 10.415], [7.038, 2.917, 5.883], [7.842, 9.661, 9.774], [1.665, 5.462, 6.988], [4.935, 1.534, 11.974], [0.558, 5.998, 22.88], [8.779, 1.453, 16.761], [3.46, 4.21, 18.452], [8.198, 7.739, 20.872], [5.478, 0.744, 21.067], [1.591, 2.91, 14.786], [8.243, 2.487, 22.826], [9.196, 9.551, 19.121], [0.553, 2.498, 22.885], [5.046, 7.671, 18.287], [1.513, 7.225, 18.853], [7.681, 5.516, 16.782], [0.008, 4.211, 18.593], [0.551, 9.5, 22.887], [6.951, 4.238, 22.453], [8.768, 8.424, 17.388], [0.498, 8.38, 17.619], [3.484, 3.787, 16.496], [7.442, 3.857, 15.611], [0.094, 3.705, 16.681], [8.198, 4.236, 20.868], [8.243, 9.484, 22.832], [5.478, 4.244, 21.063], [1.7, 7.749, 22.458], [0.228, 0.746, 21.069], [0.259, 1.719, 15.924], [2.948, 7.755, 20.871], [7.266, 0.898, 14.325], [9.72, 1.81, 14.188], [8.198, 0.735, 20.873], [5.478, 7.747, 21.065], [10.354, 6.09, 19.325], [5.453, 3.482, 15.812], [0.226, 7.748, 21.071], [4.362, 2.494, 21.352], [6.949, 7.739, 22.456], [4.958, 9.47, 19.214], [2.97, 5.894, 14.899], [1.698, 0.748, 22.461], [8.248, 5.983, 22.826], [9.614, 2.493, 21.355], [4.276, 2.46, 19.2], [5.802, 2.492, 22.88], [2.994, 9.5, 22.831], [3.134, 3.558, 11.709], [9.671, 2.474, 19.308], [8.547, 0.925, 18.75], [1.937, 9.725, 16.798], [1.61, 4.682, 15.631], [8.459, 4.57, 18.23], [7.082, 7.285, 17.933], [5.24, 0.798, 18.321], [2.949, 4.246, 20.867], [2.999, 5.999, 22.822], [2.996, 2.502, 22.829], [9.616, 5.992, 21.354], [0.804, 0.663, 17.694], [5.059, 7.343, 16.325], [1.814, 5.534, 17.752], [9.612, 9.495, 21.358], [6.947, 0.739, 22.458], [6.841, 1.942, 18.958], [5.805, 5.992, 22.877], [4.366, 5.995, 21.349], [8.559, 9.536, 15.691], [0.228, 4.243, 21.069], [1.765, 3.186, 18.81], [3.02, 8.168, 17.861], [1.703, 4.246, 22.456], [4.361, 9.496, 21.356], [5.801, 9.492, 22.884], [2.949, 0.753, 20.874], [3.369, 0.438, 17.571], [1.062, 10.491, 15.211], [6.991, 10.184, 17.574], [7.397, 0.527, 16.007], [7.828, 6.003, 13.841], [4.133, 7.143, 14.881], [5.768, 4.489, 17.561], [9.172, 6.725, 16.457], [4.213, 6.042, 19.204], [5.414, 6.918, 13.7], [7.952, 2.753, 13.948], [9.149, 2.843, 11.038], [3.145, 7.367, 12.538], [0.305, 3.206, 13.336], [9.078, 10.457, 13.911], [5.743, 1.569, 16.392], [2.162, 1.318, 19.003], [6.934, 3.86, 19.226]]}, "structure_after_r2SCAN": {"cell_angstrom": [10.5, 10.5, 28.0], "elements": "O O Si O O Si O O O O Si Si O Si O O Si Si Si O Si O O O Si Si O O O O Si Si O O O O Si O O O O O Si O Si Si O Si O O O O Si O O O O O O O O Si O Si Si Si O O Si O O O O O Hf O O O O O O Hf Hf Hf Hf O Hf Hf O O O O O O O Hf O Hf O O O O O O Hf O Hf Hf O O Hf O Hf O O O O O Hf Hf Hf O O Hf O O O Hf O O O Hf Hf O O Hf O O O O Hf Hf O O O O O Ge O Ge O O O O Mg Mg O Mg Mg O Mg Mg", "tags": "100111001101111001110010100101000110100000010100001100010110011111110101211221212111122111112222212112211222112221221111111122221112212212112222111111111111111111", "positions_angstrom": [[0.693, 3.18, 11.363], [4.109, 6.675, 7.242], [1.584, 4.051, 7.766], [9.039, 9.281, 12.148], [6.701, 5.712, 11.491], [1.87, 4.138, 10.889], [2.352, 7.379, 5.489], [8.678, 5.124, 7.383], [3.551, 2.024, 9.81], [8.716, 3.529, 9.423], [1.629, 8.667, 6.21], [9.472, 5.622, 13.204], [8.466, 1.156, 11.599], [1.642, 8.814, 9.392], [6.439, 9.887, 11.96], [1.655, 8.47, 7.836], [7.398, 9.168, 8.299], [2.688, 8.905, 13.151], [7.898, 10.205, 11.274], [0.262, 5.233, 14.142], [3.836, 0.393, 6.067], [2.869, 3.189, 7.298], [1.083, 8.96, 12.781], [0.127, 3.354, 7.601], [3.029, 6.714, 11.139], [7.943, 5.652, 6.019], [7.91, 9.407, 5.199], [0.276, 8.574, 10.269], [6.96, 10.434, 7.378], [2.734, 7.846, 10.046], [5.672, 6.67, 7.662], [6.789, 10.482, 5.758], [5.194, 10.15, 5.517], [2.123, 10.36, 9.494], [3.22, 8.695, 14.728], [5.534, 3.272, 6.424], [10.368, 8.343, 11.825], [0.074, 8.82, 5.722], [6.182, 8.06, 8.358], [6.534, 6.389, 6.331], [7.602, 4.289, 5.146], [2.514, 9.981, 5.816], [3.943, 3.288, 6.068], [3.667, 10.024, 12.526], [9.007, 8.393, 5.924], [4.969, 10.512, 11.674], [3.984, 0.674, 7.673], [2.973, 6.073, 6.236], [8.116, 2.613, 7.049], [3.692, 1.853, 5.314], [4.688, 10.24, 10.091], [1.918, 4.31, 9.313], [9.042, 3.619, 7.897], [3.614, 4.779, 5.414], [7.008, 1.477, 5.113], [4.34, 5.976, 10.631], [8.846, 6.849, 5.372], [1.802, 5.694, 11.396], [9.076, 4.126, 12.629], [8.65, 8.45, 7.523], [5.913, 5.393, 8.63], [3.573, 0.543, 9.209], [5.83, 4.477, 13.823], [6.501, 5.8, 13.13], [4.359, 2.73, 11.015], [5.714, 5.212, 10.26], [9.936, 6.841, 12.208], [5.568, 3.623, 10.464], [7.038, 2.917, 5.883], [7.862, 9.665, 9.758], [1.665, 5.462, 6.988], [5.014, 1.608, 11.976], [0.878, 6.11, 22.746], [9.051, 1.565, 16.634], [3.753, 4.332, 18.334], [8.518, 7.851, 20.737], [5.798, 0.856, 20.932], [1.846, 2.998, 14.643], [8.563, 2.599, 22.692], [9.502, 9.658, 18.975], [0.873, 2.61, 22.751], [5.322, 7.781, 18.157], [1.773, 7.342, 18.698], [7.926, 5.656, 16.651], [0.298, 4.315, 18.461], [0.871, 9.613, 22.752], [7.27, 4.351, 22.319], [9.038, 8.553, 17.233], [0.778, 8.473, 17.448], [3.72, 3.869, 16.386], [7.668, 3.965, 15.526], [0.386, 3.757, 16.575], [8.518, 4.348, 20.734], [8.562, 9.596, 22.698], [5.797, 4.356, 20.929], [2.02, 7.861, 22.323], [0.548, 0.858, 20.935], [0.55, 1.782, 15.776], [3.268, 7.867, 20.736], [7.452, 1.057, 14.238], [9.958, 1.886, 14.076], [8.518, 0.848, 20.739], [5.797, 7.859, 20.931], [10.634, 6.203, 19.192], [5.68, 3.584, 15.722], [0.546, 7.86, 20.936], [4.682, 2.606, 21.218], [7.269, 7.851, 22.322], [5.254, 9.573, 19.095], [3.2, 5.974, 14.773], [2.018, 0.861, 22.326], [8.567, 6.095, 22.692], [9.934, 2.605, 21.221], [4.568, 2.573, 19.072], [6.121, 2.604, 22.746], [3.314, 9.612, 22.697], [3.214, 3.63, 11.692], [9.974, 2.58, 19.174], [8.846, 1.037, 18.62], [2.25, 9.824, 16.665], [1.873, 4.748, 15.515], [8.741, 4.702, 18.076], [7.353, 7.409, 17.795], [5.533, 0.906, 18.224], [3.269, 4.359, 20.733], [3.319, 6.111, 22.687], [3.316, 2.614, 22.695], [9.936, 6.105, 21.22], [1.094, 0.762, 17.552], [5.31, 7.354, 16.198], [2.092, 5.642, 17.626], [9.932, 9.608, 21.224], [7.267, 0.851, 22.324], [7.146, 2.054, 18.854], [6.125, 6.104, 22.743], [4.686, 6.108, 21.215], [8.818, 9.67, 15.534], [0.548, 4.356, 20.935], [2.06, 3.302, 18.703], [3.309, 8.273, 17.755], [2.023, 4.358, 22.321], [4.681, 9.608, 21.222], [6.12, 9.604, 22.75], [3.268, 0.865, 20.74], [3.675, 0.526, 17.461], [1.467, 10.632, 15.059], [7.278, 10.272, 17.464], [7.657, 0.644, 15.906], [8.003, 6.112, 13.809], [4.35, 7.234, 14.757], [6.004, 4.581, 17.464], [9.42, 6.85, 16.307], [4.534, 6.153, 19.083], [5.602, 7.103, 13.532], [8.204, 2.877, 13.947], [9.259, 2.858, 11.015], [3.207, 7.499, 12.538], [0.509, 3.308, 13.252], [9.176, 10.617, 13.69], [6.018, 1.684, 16.323], [2.466, 1.437, 18.848], [7.238, 3.971, 19.084]]}, "run_times": ["melt and quench of 2 cells with the learned potential PET-MAD, 64 runs (162 atoms): 1,965 to 5,062 s each on 4 vCPUs (AMD EPYC, Intel Xeon).", "r²SCAN relaxation, 128 runs (162 atoms): 95 to 1,274 s each on 16 vCPUs (AMD EPYC, Intel Xeon).", "HSE06 single point, 3 runs (162 atoms): 422 to 584 s each on 16 vCPUs (AMD EPYC)."]}